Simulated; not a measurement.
{"formula": "La2ZrPt3Si4", "space_group": "P-4m2", "property": "optical response and colour of a metal", "method": {"name": "r²SCAN", "program": "dft", "known_error": "In our tests on 21 metals, its reflectance near 633 nm missed the measured one by 4 percentage points in the median, but by 19 to 28 in copper, TiN and AuAl₂, and in an earlier test by 38 in VN."}, "notes": ["The spectrum is that of independent particles, without local fields or spin–orbit coupling. The free electrons' damping isn't calculated, but taken as 0.1 eV. The transitions between bands are smeared by 0.1 eV, and their lifetimes, which would smooth peaks and dips, are left out.", "A reflectance is a flat surface's at normal incidence, and the colour is that of its mirror reflection in daylight. They and ε are means over polarisations. The film is free-standing and has that mean ε, and the sunlight is AM1.5G. The sphere is far smaller than the wavelength, and a value for a range is a mean over photon energy.", "r²SCAN misplaces the f levels of La, so the transitions from or to them are unreliable.", "The lowest plasmon is taken as the first energy at which ε₁ rises through zero with an ε₂ under 2, or under 5 if that zero is sharp. The strongest peak of energy loss can lie far higher. Over 8 eV ε₁ often grazes zero, so the plasmon can be many eV wide, and another zero could have counted. Its energy hasn't been tested against measurement."], "values": {"unscreened_plasma_energy_of_free_electrons_eV": 3.19, "least_unscreened_plasma_energy_over_polarisations_eV": 1.29, "polarisation_of_plasmon_and_onset": "across c", "lowest_plasmon_eV": 15.85, "interband_onset_eV": null, "reflectance_percent": {"450 nm": 48, "550 nm": 49, "633 nm": 50, "650 nm": 51}, "permittivity_at_633_nm": {"ε1": 2.9, "ε2": 19}, "interband_ε2": {"0.5 eV": 32, "0.75 eV": 26, "1 eV": 28, "1.25 eV": 23, "1.5 eV": 22, "2 eV": 18, "3 eV": 11, "5 eV": 8.6}, "colour_CIELAB": {"L*": 76, "a*": -2, "b*": 2, "C*": 2}, "sunlight_absorbed_by_an_opaque_piece_percent": 47, "daylight_through_a_10_nm_film_percent": 25, "width_of_hyperbolic_range_eV": 0.0, "absorption_of_a_small_sphere_in_water_um2_per_um3": {"400 to 700 nm": 16, "700 to 1350 nm": 5.8}, "mean_interband_ε2_from_800_to_2500_nm": 25}, "structure": {"cell": {"a": 4.277, "c": 10.554}, "sites": [["La", "2g", 0, 0.5, 0.265], ["Zr", "1a", 0, 0, 0], ["Pt", "1b", 0.5, 0.5, 0], ["Pt", "2g", 0, 0.5, 0.6119], ["Si", "1c", 0.5, 0.5, 0.5], ["Si", "1d", 0, 0, 0.5], ["Si", "2g", 0, 0.5, 0.8485]], "relaxed_in": "r²SCAN", "starting_structure": "a calculated one from the Alexandria database"}, "ground_state": {"method": "r²SCAN", "program": "dft", "energy_above_hull_meV_per_atom": 62, "magnetic_order": "none"}, "notes_on_the_results": {"notes": ["The free electrons' plasma energy is 3.19 eV (3.8 across c and 1.3 along c). The plasmon is given for light polarised across c, where the crystal conducts best. That polarisation's ε₁ first rises through zero at 1.36 eV, but with an ε₂ of 20 that is too damped to count as a plasmon. The lowest zero that is sharp, or has little loss, is the plasmon at 15.85 eV.", "For light polarised across c, the ε₂ of the transitions between bands is already over 1 at 0.3 eV, the lowest energy that is looked at, so no onset is given. A clear window, in which it stays under 1 just above the plasmon, is looked for only where the plasmon lies under 5 eV.", "At 633 nm, by axis, ε is 4.5 + 17i across c and −0.27 + 22i along c. Depending on the polarisation, it reflects 48% across c and 55% along c, a contrast of 8 points by the unrounded values.", "The absorption of a small sphere of it in water has no strong, clear peak between 0.5 and 5 eV, but rises to 44 μm² per μm³ by 5 eV. The sphere's plasmon needs ε₁ near −3.5 and a small ε₂.", "From 4.70 eV to 6.29 eV, ε₁ is negative for one polarisation and positive for another, and that is the widest of several such stretches. But to count as hyperbolic it has to be larger in size than ε₂ in both, and no such range is 0.05 eV wide. Within that stretch it comes nearest at 5.39 eV, where ε is 1.3 + 8.8i across c and −1.4 + 9.7i along c."]}, "run_times": {"this_property": ["r²SCAN single point with independent-particle optics (10 atoms, 294 k-points, 147-point k-mesh for the optics, 154 bands, k·p interpolation between the k-points): 88 s on 4 vCPUs (AMD EPYC)."]}}